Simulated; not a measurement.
{"material": "A free film of monoclinic (P2₁/c) Hf0.5Zr0.5O2 with (100) faces, 6 layers of cations thick, at -3% biaxial strain, bare", "series": ["A free film of monoclinic (P2₁/c) Hf0.5Zr0.5O2 with (100) faces, 6 layers of cations thick, bare. What changes is the strain.", "A free film of Hf0.5Zr0.5O2 with faces that come from the fluorite cube's {100}, 6 layers of cations thick, at -3% biaxial strain, bare. What changes is the phase and its face.", "A free film of a compound in the phase monoclinic (P2₁/c) with (100) faces, 6 layers of cations thick, at -3% biaxial strain, bare. What changes is the compound."], "method": "Plane-wave PAW DFT in VASP 6.6.1, with static nuclei and a 600 eV cutoff, on a neutral periodic film of Zr6Hf6O24 with 14 Å of vacuum and a dipole correction. It was cut from the crystal's r²SCAN+rVV10 structure (indexed on a cell of 5.107, 5.209 and 5.268 Å at 90.0°, 99.2° and 90.0°), with a face of 5.053 × 5.110 Å at 90.0°. Hf and Zr fill alternate planes, which cross the film. Energies are on a 2×2 k-mesh that is shifted off Γ. Levels are on a 2×2 one with Γ, which can miss a band's edge, and so are HSE06's energies, as differences from r²SCAN+rVV10's. One-shot HSE06 is HSE06's energy and levels on r²SCAN+rVV10's orbitals, without self-consistency. There is no vibrational energy, substrate or electrode. The learned potential PET-MAD, with an electrostatic term of ours, relaxed 177 arrangements of a face on 1 cut between the layers of cations, with the inside held, and then 28 whole films. It also relaxed 4 starts made from the forms that like films take at another thickness or strain, in a smaller cell or in a like compound, or from its own with Hf and Zr exchanged. With steps from PET-MAD, r²SCAN+rVV10 relaxed 3 structures, and this is the lowest that keeps the phase. The others ended +0.10 and +0.19 eV from it. No larger cell was searched, and no other phase unless this film or a like one fell into it. Every atom was free, with no symmetry. The other functionals' values are single points on that structure and on its crystal's. By our own marks, a film keeps its phase if at most a twentieth of its middle layers' bonds break, as few are new, and as vectors they lie within 0.42 Å of the crystal's on average. A bond that moves by over 1.2 Å counts as broken.", "known_errors": ["r²SCAN+rVV10's bare surface energies, as means over Wulff shapes, against 17 measured on oxides, nearly all by calorimetry on powders: 28% off on average (our mark is 25%), and 7 are too large in size; the changes between them are 79% off (mark 50%), and 37 of 49 go the right way. This missed our marks. The measurements disagree too: monoclinic ZrO2 has 3.45 J/m² by its heat of solution (Radha et al., 2009), and 1.93 by that of adsorbing water (Drazin and Castro, 2015).", "r²SCAN+rVV10's shifts of the outer atoms, against 18 from diffraction on TiO2, Al2O3, MgO and ZnO: 64% off on average (our mark is 40%), and 12 are too large in size; 16 of 18 have the right sign. This missed our marks.", "The crystals' ionisation energies in HSE06, one-shot or self-consistent, against 9 from photoemission on oxides and GaN: 7% off on average (our mark is 10%), and 3 are too large in size; the changes between them are 71% off (mark 50%), and 24 of 27 go the right way. This missed our marks.", "A search with twice the effort, from another seed, found a lower form, by over 0.02 J/m², in 0 of 40 bare films that keep their phase. The largest gain was 0.00 J/m², or 0% of their mean surface energy.", "The records give the forms so found, but a film with no such start may have missed as much.", "In PBEsol, Quantum ESPRESSO's energies for each area differ from VASP's by 1.1% on average, in 82 of our bare films.", "On average over the 306 of our bare Hf0.5Zr0.5O2 films that had both, one-shot HSE06 differs from self-consistent HSE06 by 0.2% in the energy for each area, +0.05 eV (+0.6%) in the ionisation energy and +0.13 eV (+2.4%) in the gap."], "thickness_at_the_crystal's_density_nm": 1.54, "r²SCAN+rVV10_phase": "Of the 40 bonds that its middle has as cut, it has broken 0, and it has made 0 new. As vectors they lie 0.03 Å from the crystal's. The coordination there is 6.8. So it keeps its phase.", "energies": {"about": "The film's energy over that of its crystal under the same strain, for the area of its two faces, so it's their mean.", "surface_energy_J_per_m2": {"r²SCAN+rVV10": 2.173, "r²SCAN": 1.929, "PBEsol": 1.792, "LDA": 2.028, "one-shot HSE06": 1.806, "HSE06": 1.802, "spread_as_percent_of_the_main_value": 18}, "the_compound's_usual_phase": "monoclinic (P2₁/c)", "the_film's_energy_over_that_phase's_crystal_meV_per_cation": {"r²SCAN+rVV10": 658.8, "r²SCAN": 608.0, "PBEsol": 552.9, "LDA": 581.3, "one-shot HSE06": 565.4, "HSE06": 564.3}, "its_own_crystal's_part_of_that_meV_per_cation": {"r²SCAN+rVV10": 75.0, "r²SCAN": 89.8, "PBEsol": 71.5, "LDA": 36.7, "one-shot HSE06": 80.2, "HSE06": 80.4}}, "r²SCAN+rVV10_stress": {"about": "The film's stress beyond its crystal's, as the mean of its two faces. It's positive where a face would shrink, and x is along the cell's first axis.", "surface_stress_N_per_m": {"xx": 2.31, "yy": -1.08, "xy": 0.01}, "the_crystal's_own_GPa": {"xx": -14.39, "yy": -8.28, "xy": -0.01}}, "levels_eV": {"the_top's_vacuum_over_the_bottom's": {"r²SCAN+rVV10": 0.0, "r²SCAN": 0.0, "PBEsol": 0.0, "LDA": 0.0, "HSE06": 0.0}, "about_the_edges": "Against the vacuum beside each face. The film's own edges are its last filled and first empty levels, wherever in the film they lie. The crystal's edges are those of the bulk, placed by the mean potential at the middle layers' cations, so they leave out surface states and confinement.", "the_film's_own_edges": {"r²SCAN+rVV10": {"top": {"ionisation_energy": 7.56, "electron_affinity": 3.22}, "bottom": {"ionisation_energy": 7.56, "electron_affinity": 3.22}, "gap": 4.35}, "one-shot HSE06": {"top": {"ionisation_energy": 8.31, "electron_affinity": 2.8}, "bottom": {"ionisation_energy": 8.3, "electron_affinity": 2.8}, "gap": 5.51}, "HSE06": {"top": {"ionisation_energy": 8.28, "electron_affinity": 2.87}, "bottom": {"ionisation_energy": 8.28, "electron_affinity": 2.87}, "gap": 5.41}}, "the_crystal's_edges": {"r²SCAN+rVV10": {"top": {"ionisation_energy": 7.74, "electron_affinity": 3.17}, "bottom": {"ionisation_energy": 7.74, "electron_affinity": 3.17}, "gap": 4.57}, "one-shot HSE06": {"top": {"ionisation_energy": 8.49, "electron_affinity": 2.67}, "bottom": {"ionisation_energy": 8.49, "electron_affinity": 2.67}, "gap": 5.82}, "HSE06": {"top": {"ionisation_energy": 8.48, "electron_affinity": 2.76}, "bottom": {"ionisation_energy": 8.48, "electron_affinity": 2.76}, "gap": 5.73}}}, "r²SCAN+rVV10_structure": {"about": "Coordinations are Hoppe's effective ones, with their weighted bond lengths. An anion's charge is Bader's, with its hydrogens'. A face's anions are those down to 1.2 Å under its outer layer of cations.", "space_group_within_0.05_A": "P2_1", "its_cut_leaves_two_like_faces": true, "the_crystal": {"coordination": 6.8, "bond_A": 2.119, "bader_charge_e": 2.66, "anions": ["4 O on 3 cations at 2.08 Å, -1.31 e", "4 O on 4 cations at 2.16 Å, -1.35 e"]}, "layers_of_cations_from_the_top": {"coordination": [5.5, 6.8, 6.8, 6.8, 6.8, 5.5], "bond_A": [2.076, 2.114, 2.118, 2.118, 2.114, 2.076], "bader_charge_e": [2.58, 2.65, 2.66, 2.66, 2.65, 2.58]}, "spacings_between_them_A": [2.291, 2.831, 2.322, 2.831, 2.291], "their_changes_from_the_crystal's_percent": [-1.5, 0.4, -0.2, 0.4, -1.5], "each_face's_anions_and_any_foreign_ones_inside": {"top": ["2 O on 2 cations at 1.98 Å, -1.23 e", "2 O on 4 cations at 2.20 Å, -1.37 e"], "bottom": ["2 O on 2 cations at 1.98 Å, -1.23 e", "2 O on 4 cations at 2.20 Å, -1.37 e"]}, "cell_A": [[5.053, 0.0, 0.0], [0.0, 5.11, 0.0], [0.0, 0.0, 28.6]], "fractional_positions": {"O": "0.8404 0.0759 0.7549; 0.6453 0.5742 0.7544; 0.2634 0.9996 0.6905; 0.2357 0.4958 0.6901; 0.7460 0.9780 0.6690; 0.7548 0.4757 0.6688; 0.1337 0.8747 0.6054; 0.3591 0.3733 0.6044; 0.8600 0.2638 0.5757; 0.6323 0.7629 0.5746; 0.2584 0.1555 0.5091; 0.2416 0.6518 0.5088; 0.7416 0.1436 0.4912; 0.7584 0.6399 0.4909; 0.1323 0.0325 0.4254; 0.3599 0.5316 0.4243; 0.8591 0.4221 0.3956; 0.6337 0.9206 0.3946; 0.2548 0.3198 0.3312; 0.2460 0.8174 0.3310; 0.7357 0.2996 0.3098; 0.7634 0.7959 0.3095; 0.1453 0.2213 0.2455; 0.3404 0.7194 0.2451", "Zr": "0.9341 0.7515 0.7213; 0.4539 0.7329 0.6395; 0.9601 0.9041 0.5407; 0.4601 0.8913 0.4593; 0.9540 0.0625 0.3605; 0.4341 0.0439 0.2787", "Hf": "0.5601 0.2521 0.7180; 0.0441 0.2317 0.6396; 0.5393 0.4048 0.5405; 0.0392 0.3906 0.4595; 0.5441 0.5637 0.3603; 0.0600 0.5433 0.2820"}}, "run_times": ["a crystal's r²SCAN+rVV10 relaxation in VASP, with steps from PET-MAD (12 atoms): 255 s on 16 vCPUs (AMD EPYC).", "a crystal's r²SCAN+rVV10 relaxation in VASP, with steps from PET-MAD (12 atoms): 893 s on 8 vCPUs (AMD EPYC).", "a search of the faces with the learned potential PET-MAD, 2 runs (36 atoms): 99 to 116 s each on 16 vCPUs (AMD EPYC).", "a film's r²SCAN+rVV10 relaxation in VASP, with steps from PET-MAD, 3 runs (36 atoms): 446 to 509 s each on 16 vCPUs (AMD EPYC, Intel Xeon).", "relaxations with the learned potential PET-MAD (36 atoms): 16 s on 8 vCPUs (AMD EPYC).", "a film's single points in VASP, in r²SCAN+rVV10, r²SCAN, PBEsol and the LDA, with Bader's charges by critic2 (36 atoms): 793 s on 16 vCPUs (Intel Xeon).", "a film's one-shot HSE06 single point in VASP, after one in r²SCAN+rVV10 (36 atoms): 489 s on 16 vCPUs (AMD EPYC).", "a film's HSE06 single point in VASP, after one in r²SCAN+rVV10 (36 atoms): 3,647 s on 32 vCPUs (AMD EPYC).", "a crystal's single points in VASP, in r²SCAN+rVV10, r²SCAN, PBEsol and the LDA, with Bader's charges by critic2, 2 runs (12 atoms): 189 to 221 s each on 8 vCPUs (AMD EPYC).", "a crystal's one-shot HSE06 single point in VASP, after one in r²SCAN+rVV10, 3 runs (12 atoms): 116 to 210 s each on 8 vCPUs (AMD EPYC).", "a crystal's HSE06 single point in VASP, after one in r²SCAN+rVV10, 2 runs (12 atoms): 496 to 523 s each on 16 vCPUs (AMD EPYC, Intel Xeon).", "a crystal's single points in VASP, in r²SCAN+rVV10, r²SCAN, PBEsol and the LDA, with Bader's charges by critic2 (12 atoms): 322 s on 16 vCPUs (AMD EPYC).", "a crystal's HSE06 single point in VASP, after one in r²SCAN+rVV10 (12 atoms): 929 s on 32 vCPUs (AMD EPYC)."]}